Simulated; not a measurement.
{"material": "amorphous Ga₀.₉In₀.₁O₁.₅ on Si", "family": "amorphous insulators on silicon, germanium and other cubic channels", "design": {"channel": "Si", "host": "Ga", "guest": "In", "share": 0.1, "nitrogen": 0}, "what": "one periodic stack of amorphous Ga₀.₉In₀.₁O₁.₅ and Si(001), with two interfaces", "formula": "Ga49In5O97Si88", "method": "A stack is periodic, with two abrupt interfaces on Si(001), and has no native oxide, interlayer, hydrogen or fixed charge. The insulator has just enough extra anions to take the electrons of the faces' cut bonds. The insulator was melted and quenched between the faces by the learned potential PET-MAD, with every mass set to 25 u, under restraints that keep the channel whole, its back bonds free of anions, the anions apart and the film unpolarised. Then r²SCAN relaxed it for up to about eight steps at one k-point, with the channel's inner planes held, and lined up the two sides by the potentials at their atoms. The insulator's edges are medians over 6 cells of the glass alone, which PET-MAD quenched and r²SCAN relaxed. They are from PBE0 with 1/ε∞ of exact exchange, in one snapshot of PET-MAD's zero-point and 300 K vibrations. The channel's edges are HSE06's at r²SCAN's lattice, with the valence edge raised as spin–orbit coupling raises r²SCAN's. The code is our DFT code, but for the channel's lattice and spin–orbit shift and the glass's ε∞, which are VASP's.", "check_against_measurements": {"summary": "This method failed its check, against internal photoemission from one group on 12 channels and photoemission from seven groups on silicon. Between channels, a change in the insulator's conduction edge over the channel's valence edge was 0.68 eV off (root mean square), where 0.5 was allowed and predicting no change gives 0.70. A change of insulator was 0.69 eV off for electrons, against 0.64, and 0.87 for holes, against 0.92. Without silica, both were about twice as far off as predicting no change. Against internal photoemission, the conduction edges of insulators other than silica lay 0.5 eV too low on silicon, on average, and 0.5 eV too high on germanium. Barriers for holes were 0.7 eV too high on average, and Al₂O₃'s and HfO₂'s on silicon 0.9 to 2.3 eV too high. Nine of the alloy channels weren't compared, SiGe among them. The channel's gap, which the barrier for electrons subtracts, is unchecked, as are the density, the permittivity and the bonds.", "properties": {}}, "caveats": ["The potential feels no long-range field, and it sets where the ions near the interface end up, and so the interface's dipole. Melting eight pairs again in r²SCAN moved their mean barriers by up to 0.7 eV, and the standard errors leave that out.", "A stack has a gap if r²SCAN gives it over 0.3 eV at its one k-point. The others are averaged in, and the mean is unsound if they are the majority.", "By our own rule, a cell is partly crystallised if its cations' strongest Bragg peak is over half a perfect crystal's. Glassy ones have 0.15 to 0.4 of it, and some lie between.", "The hybrid's gaps of these glasses can miss those of real films by about 2 eV either way. Silica's is 9.9 eV against a measured 8.9 (Afanas'ev and Stesmans, 2000)."], "this_stack": {"electron_barrier_ev": null, "hole_barrier_ev": null, "r2scan_gap_at_one_k_point_ev": 0.173}, "mean_of_all_stacks": {"electron_barrier_ev": null, "hole_barrier_ev": null, "percent_with_a_gap": 10.0}, "partly_crystallised": false, "strongest_bragg_peak_of_the_cations": 0.221, "mean_atom_of_the_channel_faces": {"bonds_to_insulator_anions": 2.0, "bonds_to_insulator_cations": 0.0, "bonds_along_the_face": 0.0, "share_with_under_four_bonds": 0.0}, "largest_force_left_ev_angstrom": 0.041, "quench_ps": 14.7, "structure_from_learned_potential": {"lattice_angstrom": [[10.88, 0.0, 0.0], [0.0, 10.88, 0.0], [0.0, 0.0, 32.073]], "sites_fractional": [["Si", 0.9882, 0.9728, 0.4333], ["Si", 0.2783, 0.2699, 0.4241], ["Si", 0.9881, 0.4695, 0.4197], ["Si", 0.2746, 0.7711, 0.4215], ["Si", 0.493, 0.9694, 0.4249], ["Si", 0.7664, 0.2777, 0.4294], ["Si", 0.477, 0.4874, 0.4225], ["Si", 0.8019, 0.7431, 0.4276], ["Si", 0.13, 0.3619, 0.3792], ["Si", 0.3867, 0.1217, 0.3837], ["Si", 0.1266, 0.8811, 0.3831], ["Si", 0.3725, 0.6245, 0.3786], ["Si", 0.6276, 0.3789, 0.3831], ["Si", 0.8743, 0.1208, 0.3893], ["Si", 0.6382, 0.8563, 0.386], ["Si", 0.8901, 0.618, 0.3773], ["Si", 0.9953, 0.2402, 0.3406], ["Si", 0.2527, 0.0047, 0.3404], ["Si", 0.0078, 0.7547, 0.3385], ["Si", 0.2462, 0.4983, 0.3383], ["Si", 0.5046, 0.2509, 0.3402], ["Si", 0.7507, 0.9975, 0.343], ["Si", 0.5046, 0.7491, 0.3396], ["Si", 0.7498, 0.5013, 0.3389], ["Si", 0.125, 0.125, 0.2968], ["Si", 0.375, 0.375, 0.2968], ["Si", 0.125, 0.625, 0.2968], ["Si", 0.375, 0.875, 0.2968], ["Si", 0.625, 0.125, 0.2968], ["Si", 0.875, 0.375, 0.2968], ["Si", 0.625, 0.625, 0.2968], ["Si", 0.875, 0.875, 0.2968], ["Si", 0.0, 0.0, 0.2544], ["Si", 0.25, 0.25, 0.2544], ["Si", 0.0, 0.5, 0.2544], ["Si", 0.25, 0.75, 0.2544], ["Si", 0.5, 0.0, 0.2544], ["Si", 0.75, 0.25, 0.2544], ["Si", 0.5, 0.5, 0.2544], ["Si", 0.75, 0.75, 0.2544], ["Si", 0.125, 0.375, 0.212], ["Si", 0.375, 0.125, 0.212], ["Si", 0.125, 0.875, 0.212], ["Si", 0.375, 0.625, 0.212], ["Si", 0.625, 0.375, 0.212], ["Si", 0.875, 0.125, 0.212], ["Si", 0.625, 0.875, 0.212], ["Si", 0.875, 0.625, 0.212], ["Si", 0.0, 0.25, 0.1696], ["Si", 0.25, 0.0, 0.1696], ["Si", 0.0, 0.75, 0.1696], ["Si", 0.25, 0.5, 0.1696], ["Si", 0.5, 0.25, 0.1696], ["Si", 0.75, 0.0, 0.1696], ["Si", 0.5, 0.75, 0.1696], ["Si", 0.75, 0.5, 0.1696], ["Si", 0.125, 0.125, 0.1272], ["Si", 0.375, 0.375, 0.1272], ["Si", 0.125, 0.625, 0.1272], ["Si", 0.375, 0.875, 0.1272], ["Si", 0.625, 0.125, 0.1272], ["Si", 0.875, 0.375, 0.1272], ["Si", 0.625, 0.625, 0.1272], ["Si", 0.875, 0.875, 0.1272], ["Si", 0.9996, 0.0042, 0.0847], ["Si", 0.2444, 0.2539, 0.0844], ["Si", 0.9968, 0.5065, 0.0843], ["Si", 0.2475, 0.7515, 0.083], ["Si", 0.5013, 0.0033, 0.0833], ["Si", 0.7432, 0.2519, 0.0842], ["Si", 0.5009, 0.5013, 0.0826], ["Si", 0.7408, 0.7573, 0.083], ["Si", 0.1233, 0.3843, 0.0415], ["Si", 0.3708, 0.1287, 0.0431], ["Si", 0.1223, 0.8825, 0.0408], ["Si", 0.3784, 0.6312, 0.0396], ["Si", 0.6185, 0.3689, 0.0383], ["Si", 0.8744, 0.1323, 0.0434], ["Si", 0.6261, 0.8891, 0.036], ["Si", 0.8649, 0.6289, 0.0425], ["Si", 0.9704, 0.2832, 0.0015], ["Si", 0.2624, 0.9979, 0.9977], ["Si", 0.9747, 0.7725, 0.0017], ["Si", 0.2748, 0.4819, 0.9986], ["Si", 0.4687, 0.2593, 0.9942], ["Si", 0.787, 0.9968, 0.9933], ["Si", 0.4699, 0.787, 0.9956], ["Si", 0.7592, 0.4851, 0.9983], ["O", 0.869, 0.3868, 0.9855], ["O", 0.4659, 0.3955, 0.7914], ["Ga", 0.8207, 0.8464, 0.8573], ["O", 0.4983, 0.1956, 0.9499], ["Ga", 0.0398, 0.98, 0.6902], ["O", 0.8797, 0.5514, 0.9015], ["O", 0.7023, 0.0011, 0.7018], ["Ga", 0.315, 0.1087, 0.6549], ["O", 0.8934, 0.4939, 0.5368], ["O", 0.0468, 0.0088, 0.4773], ["O", 0.6007, 0.5189, 0.8672], ["O", 0.9933, 0.6609, 0.6204], ["Ga", 0.7619, 0.8426, 0.6944], ["O", 0.7846, 0.5013, 0.6249], ["O", 0.7443, 0.0429, 0.6122], ["O", 0.581, 0.1616, 0.7573], ["O", 0.2991, 0.624, 0.7993], ["O", 0.8808, 0.3744, 0.4361], ["Ga", 0.4317, 0.3062, 0.5867], ["O", 0.8403, 0.259, 0.8733], ["Ga", 0.7094, 0.5965, 0.906], ["In", 0.6595, 0.0936, 0.8156], ["O", 0.3325, 0.2655, 0.6329], ["O", 0.1951, 0.313, 0.7963], ["O", 0.2287, 0.0695, 0.9557], ["O", 0.4712, 0.3296, 0.7037], ["Ga", 0.1661, 0.7018, 0.8283], ["Ga", 0.5696, 0.0568, 0.6014], ["O", 0.0153, 0.3381, 0.616], ["In", 0.3089, 0.4125, 0.6821], ["O", 0.8781, 0.8783, 0.9851], ["Ga", 0.5177, 0.6253, 0.5142], ["O", 0.7004, 0.2469, 0.4729], ["O", 0.936, 0.8477, 0.7011], ["O", 0.884, 0.8647, 0.4397], ["O", 0.3755, 0.0491, 0.7067], ["O", 0.9868, 0.5005, 0.6882], ["Ga", 0.6434, 0.7783, 0.79], ["O", 0.156, 0.2782, 0.6954], ["Ga", 0.0059, 0.6689, 0.9106], ["Ga", 0.392, 0.9052, 0.8285], ["O", 0.2248, 0.4747, 0.7399], ["O", 0.2359, 0.1167, 0.5482], ["O", 0.2223, 0.7183, 0.4639], ["Ga", 0.9489, 0.3121, 0.5603], ["O", 0.3395, 0.0644, 0.8029], ["Ga", 0.8397, 0.437, 0.7118], ["O", 0.6965, 0.7653, 0.8939], ["O", 0.7751, 0.2913, 0.5629], ["Ga", 0.0513, 0.5013, 0.6353], ["O", 0.9363, 0.1085, 0.672], ["O", 0.2823, 0.1915, 0.8845], ["O", 0.9178, 0.4476, 0.8264], ["Ga", 0.8915, 0.5996, 0.8009], ["Ga", 0.7744, 0.6253, 0.5202], ["O", 0.6421, 0.5319, 0.5406], ["Ga", 0.1045, 0.3521, 0.7445], ["O", 0.3615, 0.3643, 0.5409], ["O", 0.0655, 0.5243, 0.4575], ["In", 0.2313, 0.461, 0.8983], ["Ga", 0.8132, 0.6626, 0.6186], ["Ga", 0.4445, 0.1387, 0.8997], ["O", 0.3626, 0.8896, 0.9871], ["O", 0.0911, 0.3352, 0.8936], ["O", 0.9478, 0.9062, 0.8149], ["Ga", 0.6813, 0.1943, 0.5257], ["O", 0.3785, 0.3785, 0.4331], ["O", 0.0161, 0.0538, 0.9006], ["O", 0.9728, 0.1396, 0.5555], ["O", 0.3644, 0.4654, 0.8539], ["O", 0.5489, 0.0097, 0.4693], ["O", 0.2282, 0.5357, 0.9551], ["Ga", 0.9824, 0.0439, 0.7857], ["O", 0.2184, 0.5231, 0.64], ["Ga", 0.6015, 0.3344, 0.6659], ["Ga", 0.9356, 0.396, 0.8829], ["O", 0.7232, 0.7689, 0.6469], ["Ga", 0.2795, 0.9957, 0.7531], ["Ga", 0.6125, 0.9165, 0.5121], ["Ga", 0.697, 0.4332, 0.5831], ["Ga", 0.3033, 0.4466, 0.7934], ["Ga", 0.998, 0.7457, 0.5692], ["O", 0.046, 0.6654, 0.7897], ["O", 0.6331, 0.7534, 0.5072], ["O", 0.3813, 0.8717, 0.4332], ["Ga", 0.5675, 0.3684, 0.8412], ["O", 0.2096, 0.8598, 0.8439], ["O", 0.5118, 0.7463, 0.9496], ["O", 0.4223, 0.6153, 0.7088], ["O", 0.4595, 0.9748, 0.8839], ["O", 0.6881, 0.5401, 0.9586], ["O", 0.0919, 0.3587, 0.5313], ["O", 0.9375, 0.3389, 0.7505], ["Ga", 0.4651, 0.6032, 0.8377], ["O", 0.7605, 0.006, 0.8648], ["O", 0.5544, 0.3964, 0.6149], ["O", 0.2253, 0.2223, 0.4674], ["O", 0.6611, 0.7623, 0.7323], ["O", 0.9921, 0.9141, 0.5664], ["O", 0.3834, 0.6657, 0.5417], ["O", 0.6589, 0.4627, 0.7183], ["Ga", 0.5367, 0.8294, 0.9014], ["Ga", 0.3125, 0.6964, 0.744], ["O", 0.2269, 0.889, 0.5394], ["Ga", 0.5462, 0.0776, 0.7099], ["O", 0.7639, 0.2939, 0.6794], ["O", 0.0175, 0.2164, 0.9608], ["O", 0.9654, 0.8121, 0.8852], ["Ga", 0.7674, 0.1239, 0.6651], ["O", 0.5123, 0.9455, 0.5571], ["O", 0.1075, 0.0199, 0.7424], ["Ga", 0.0433, 0.5133, 0.5125], ["Ga", 0.0606, 0.2145, 0.6529], ["In", 0.2848, 0.7206, 0.6396], ["O", 0.1264, 0.609, 0.8749], ["O", 0.4438, 0.7566, 0.8583], ["O", 0.5724, 0.9212, 0.8065], ["Ga", 0.5736, 0.3333, 0.7528], ["O", 0.0909, 0.0964, 0.8258], ["O", 0.4019, 0.0188, 0.617], ["O", 0.81, 0.6452, 0.4651], ["O", 0.8417, 0.1376, 0.788], ["O", 0.5796, 0.1523, 0.6566], ["O", 0.5472, 0.189, 0.5635], ["O", 0.7661, 0.0684, 0.9501], ["O", 0.5475, 0.2086, 0.8578], ["O", 0.0363, 0.6984, 0.9641], ["O", 0.151, 0.059, 0.6516], ["O", 0.8518, 0.5881, 0.7451], ["O", 0.7395, 0.0295, 0.5266], ["Ga", 0.8555, 0.3026, 0.8028], ["Ga", 0.3466, 0.9853, 0.5627], ["O", 0.6895, 0.3398, 0.7996], ["O", 0.1874, 0.7431, 0.7083], ["O", 0.1048, 0.656, 0.5377], ["Ga", 0.5785, 0.6105, 0.7298], ["Ga", 0.2503, 0.7314, 0.5191], ["Ga", 0.1303, 0.168, 0.9214], ["Ga", 0.8502, 0.1072, 0.9017], ["Ga", 0.8566, 0.0204, 0.5692], ["Ga", 0.2381, 0.2719, 0.5216], ["O", 0.3698, 0.3706, 0.985], ["O", 0.3486, 0.8484, 0.7692], ["O", 0.5498, 0.6362, 0.7879], ["O", 0.8286, 0.7267, 0.5633], ["Ga", 0.2352, 0.1771, 0.8287], ["O", 0.5239, 0.5573, 0.4625], ["In", 0.0177, 0.6726, 0.7223], ["Ga", 0.0636, 0.9429, 0.8587], ["Ga", 0.0968, 0.0202, 0.5323], ["O", 0.7815, 0.7217, 0.8183]]}, "structure_after_r2scan": {"lattice_angstrom": [[10.88, 0.0, 0.0], [0.0, 10.88, 0.0], [0.0, 0.0, 32.073]], "sites_fractional": [["Si", 0.9859, 0.9723, 0.4339], ["Si", 0.2769, 0.2703, 0.4251], ["Si", 0.9862, 0.4688, 0.4207], ["Si", 0.2746, 0.771, 0.4228], ["Si", 0.4914, 0.9691, 0.4256], ["Si", 0.7651, 0.2778, 0.4301], ["Si", 0.4747, 0.4873, 0.4239], ["Si", 0.7994, 0.7437, 0.4283], ["Si", 0.1293, 0.3626, 0.3797], ["Si", 0.385, 0.1218, 0.3843], ["Si", 0.1256, 0.8802, 0.3839], ["Si", 0.3719, 0.6247, 0.3793], ["Si", 0.6259, 0.3792, 0.3838], ["Si", 0.8737, 0.1206, 0.3896], ["Si", 0.6372, 0.8568, 0.3862], ["Si", 0.8882, 0.6178, 0.3778], ["Si", 0.995, 0.2407, 0.3412], ["Si", 0.2517, 0.004, 0.3412], ["Si", 0.0066, 0.754, 0.3393], ["Si", 0.2462, 0.4983, 0.339], ["Si", 0.5035, 0.2506, 0.3409], ["Si", 0.7507, 0.9972, 0.3434], ["Si", 0.504, 0.7489, 0.3403], ["Si", 0.7487, 0.5005, 0.3396], ["Si", 0.125, 0.125, 0.2968], ["Si", 0.375, 0.375, 0.2968], ["Si", 0.125, 0.625, 0.2968], ["Si", 0.375, 0.875, 0.2968], ["Si", 0.625, 0.125, 0.2968], ["Si", 0.875, 0.375, 0.2968], ["Si", 0.625, 0.625, 0.2968], ["Si", 0.875, 0.875, 0.2968], ["Si", 0.0, 0.0, 0.2544], ["Si", 0.25, 0.25, 0.2544], ["Si", 0.0, 0.5, 0.2544], ["Si", 0.25, 0.75, 0.2544], ["Si", 0.5, 0.0, 0.2544], ["Si", 0.75, 0.25, 0.2544], ["Si", 0.5, 0.5, 0.2544], ["Si", 0.75, 0.75, 0.2544], ["Si", 0.125, 0.375, 0.212], ["Si", 0.375, 0.125, 0.212], ["Si", 0.125, 0.875, 0.212], ["Si", 0.375, 0.625, 0.212], ["Si", 0.625, 0.375, 0.212], ["Si", 0.875, 0.125, 0.212], ["Si", 0.625, 0.875, 0.212], ["Si", 0.875, 0.625, 0.212], ["Si", 0.0, 0.25, 0.1696], ["Si", 0.25, 0.0, 0.1696], ["Si", 0.0, 0.75, 0.1696], ["Si", 0.25, 0.5, 0.1696], ["Si", 0.5, 0.25, 0.1696], ["Si", 0.75, 0.0, 0.1696], ["Si", 0.5, 0.75, 0.1696], ["Si", 0.75, 0.5, 0.1696], ["Si", 0.125, 0.125, 0.1272], ["Si", 0.375, 0.375, 0.1272], ["Si", 0.125, 0.625, 0.1272], ["Si", 0.375, 0.875, 0.1272], ["Si", 0.625, 0.125, 0.1272], ["Si", 0.875, 0.375, 0.1272], ["Si", 0.625, 0.625, 0.1272], ["Si", 0.875, 0.875, 0.1272], ["Si", 0.9995, 0.0041, 0.0853], ["Si", 0.244, 0.2539, 0.0851], ["Si", 0.9967, 0.5054, 0.0847], ["Si", 0.2471, 0.7516, 0.0837], ["Si", 0.501, 0.003, 0.0839], ["Si", 0.7428, 0.2515, 0.0848], ["Si", 0.5002, 0.5011, 0.0832], ["Si", 0.741, 0.7569, 0.0836], ["Si", 0.1218, 0.3812, 0.0417], ["Si", 0.3698, 0.1283, 0.0441], ["Si", 0.1215, 0.8813, 0.0416], ["Si", 0.377, 0.6303, 0.0405], ["Si", 0.6165, 0.3676, 0.039], ["Si", 0.873, 0.1305, 0.0442], ["Si", 0.6247, 0.8873, 0.0366], ["Si", 0.8642, 0.6276, 0.0433], ["Si", 0.9674, 0.2806, 0.0026], ["Si", 0.2618, 0.9967, 0.0001], ["Si", 0.9737, 0.7717, 0.0037], ["Si", 0.2734, 0.4804, 0.0008], ["Si", 0.4667, 0.2589, 0.996], ["Si", 0.7842, 0.9934, 0.9959], ["Si", 0.468, 0.7857, 0.9977], ["Si", 0.758, 0.4835, 0.0007], ["O", 0.8679, 0.3864, 0.987], ["O", 0.4626, 0.3901, 0.7936], ["Ga", 0.8157, 0.8419, 0.8599], ["O", 0.4966, 0.1932, 0.9516], ["Ga", 0.0344, 0.9756, 0.6919], ["O", 0.877, 0.5471, 0.9036], ["O", 0.6971, 0.9959, 0.7035], ["Ga", 0.3099, 0.1008, 0.6559], ["O", 0.8878, 0.4916, 0.538], ["O", 0.0425, 0.0081, 0.4784], ["O", 0.5976, 0.5134, 0.8694], ["O", 0.9888, 0.6562, 0.6216], ["Ga", 0.7567, 0.8378, 0.6961], ["O", 0.7782, 0.4982, 0.6263], ["O", 0.74, 0.0401, 0.6133], ["O", 0.5769, 0.1563, 0.7589], ["O", 0.2937, 0.6181, 0.801], ["O", 0.8787, 0.3749, 0.4375], ["Ga", 0.4272, 0.3015, 0.5885], ["O", 0.841, 0.2538, 0.8745], ["Ga", 0.7065, 0.5928, 0.9085], ["In", 0.6549, 0.0878, 0.818], ["O", 0.3286, 0.259, 0.635], ["O", 0.1918, 0.3064, 0.7986], ["O", 0.2264, 0.0695, 0.958], ["O", 0.4676, 0.3264, 0.7056], ["Ga", 0.1621, 0.6957, 0.8306], ["Ga", 0.5654, 0.0526, 0.6019], ["O", 0.0092, 0.334, 0.6177], ["In", 0.3019, 0.4025, 0.6841], ["O", 0.8765, 0.8765, 0.9868], ["Ga", 0.5125, 0.6245, 0.5158], ["O", 0.6992, 0.247, 0.4739], ["O", 0.9311, 0.8433, 0.703], ["O", 0.8812, 0.8651, 0.4406], ["O", 0.3705, 0.0451, 0.7082], ["O", 0.9783, 0.4974, 0.6897], ["Ga", 0.6402, 0.7728, 0.7919], ["O", 0.1471, 0.2729, 0.6974], ["Ga", 0.0039, 0.6642, 0.913], ["Ga", 0.3876, 0.9, 0.8306], ["O", 0.222, 0.4654, 0.7421], ["O", 0.2318, 0.1146, 0.5489], ["O", 0.2228, 0.7163, 0.4652], ["Ga", 0.9437, 0.31, 0.5613], ["O", 0.3351, 0.0583, 0.8046], ["Ga", 0.8355, 0.4313, 0.7149], ["O", 0.6916, 0.7608, 0.8957], ["O", 0.7699, 0.2888, 0.564], ["Ga", 0.0446, 0.4972, 0.6371], ["O", 0.9303, 0.1036, 0.6739], ["O", 0.28, 0.1852, 0.8863], ["O", 0.9153, 0.4429, 0.8289], ["Ga", 0.8877, 0.5946, 0.8038], ["Ga", 0.7684, 0.6246, 0.521], ["O", 0.6368, 0.5318, 0.5426], ["Ga", 0.1001, 0.3446, 0.7475], ["O", 0.3546, 0.3629, 0.5438], ["O", 0.0629, 0.5237, 0.4588], ["In", 0.2306, 0.457, 0.9018], ["Ga", 0.8085, 0.6588, 0.6194], ["Ga", 0.441, 0.1337, 0.9023], ["O", 0.363, 0.8903, 0.9882], ["O", 0.0904, 0.3316, 0.8957], ["O", 0.9429, 0.9011, 0.8167], ["Ga", 0.6768, 0.1926, 0.5263], ["O", 0.3757, 0.3795, 0.435], ["O", 0.0138, 0.048, 0.9021], ["O", 0.9689, 0.1376, 0.5571], ["O", 0.36, 0.4618, 0.856], ["O", 0.5473, 0.0104, 0.4701], ["O", 0.2242, 0.536, 0.9574], ["Ga", 0.9777, 0.0384, 0.7876], ["O", 0.2118, 0.5182, 0.6435], ["Ga", 0.5965, 0.3292, 0.6674], ["Ga", 0.9348, 0.3922, 0.8855], ["O", 0.7207, 0.7658, 0.6482], ["Ga", 0.2753, 0.991, 0.7548], ["Ga", 0.609, 0.9154, 0.5124], ["Ga", 0.6915, 0.4305, 0.5841], ["Ga", 0.2999, 0.4405, 0.7959], ["Ga", 0.9939, 0.7432, 0.5706], ["O", 0.0413, 0.6615, 0.7921], ["O", 0.6283, 0.7522, 0.5091], ["O", 0.3806, 0.8714, 0.4352], ["Ga", 0.5649, 0.363, 0.8434], ["O", 0.2061, 0.8537, 0.846], ["O", 0.5073, 0.7412, 0.9514], ["O", 0.4181, 0.6137, 0.7105], ["O", 0.4556, 0.9703, 0.8855], ["O", 0.6848, 0.5366, 0.9606], ["O", 0.0869, 0.3574, 0.5328], ["O", 0.9333, 0.3337, 0.7534], ["Ga", 0.4626, 0.5976, 0.8402], ["O", 0.7575, 0.0022, 0.8671], ["O", 0.5501, 0.3916, 0.6166], ["O", 0.2225, 0.2228, 0.4685], ["O", 0.6585, 0.7561, 0.7342], ["O", 0.9872, 0.9115, 0.5677], ["O", 0.3789, 0.6652, 0.5438], ["O", 0.6554, 0.4577, 0.7212], ["Ga", 0.5309, 0.8245, 0.9036], ["Ga", 0.3083, 0.6916, 0.7465], ["O", 0.2215, 0.8859, 0.5413], ["Ga", 0.5414, 0.0728, 0.7116], ["O", 0.7579, 0.2881, 0.6818], ["O", 0.0048, 0.2122, 0.9603], ["O", 0.9615, 0.806, 0.8868], ["Ga", 0.7615, 0.1185, 0.6665], ["O", 0.5078, 0.9444, 0.5573], ["O", 0.1032, 0.0129, 0.744], ["Ga", 0.0373, 0.5112, 0.5134], ["Ga", 0.0537, 0.2094, 0.6543], ["In", 0.2842, 0.71, 0.6449], ["O", 0.124, 0.6035, 0.8771], ["O", 0.4397, 0.7513, 0.8601], ["O", 0.5688, 0.9154, 0.8084], ["Ga", 0.5702, 0.3279, 0.755], ["O", 0.0876, 0.0899, 0.8272], ["O", 0.3967, 0.0144, 0.6175], ["O", 0.8069, 0.6474, 0.4664], ["O", 0.8375, 0.132, 0.7902], ["O", 0.5746, 0.1469, 0.6582], ["O", 0.5431, 0.1866, 0.5648], ["O", 0.7613, 0.0642, 0.9521], ["O", 0.5437, 0.2034, 0.8599], ["O", 0.0361, 0.699, 0.9657], ["O", 0.1454, 0.0544, 0.6533], ["O", 0.8482, 0.5814, 0.7482], ["O", 0.735, 0.0279, 0.528], ["Ga", 0.8517, 0.2959, 0.8067], ["Ga", 0.3426, 0.9837, 0.5627], ["O", 0.6861, 0.3339, 0.802], ["O", 0.1827, 0.7341, 0.7104], ["O", 0.0996, 0.6538, 0.5388], ["Ga", 0.574, 0.6051, 0.7319], ["Ga", 0.2455, 0.7286, 0.5204], ["Ga", 0.1259, 0.1633, 0.9241], ["Ga", 0.8483, 0.1029, 0.9048], ["Ga", 0.8525, 0.0185, 0.57], ["Ga", 0.2329, 0.2711, 0.5227], ["O", 0.3678, 0.3696, 0.9854], ["O", 0.3433, 0.8438, 0.7711], ["O", 0.5449, 0.6316, 0.7899], ["O", 0.8247, 0.7239, 0.5647], ["Ga", 0.2316, 0.1707, 0.8312], ["O", 0.5214, 0.5559, 0.4644], ["In", 0.0114, 0.6676, 0.7247], ["Ga", 0.0593, 0.9363, 0.8605], ["Ga", 0.0925, 0.0171, 0.5333], ["O", 0.7774, 0.7168, 0.8205]]}, "definitions": "The barrier for holes is the channel's valence edge less the insulator's, and that for electrons is the insulator's conduction edge less the channel's. By our own rule, the glass's valence edge passes over one filled level for every 20 anions, which in oxides usually puts it 0.2 to 0.7 eV under the highest, and with nitrogen can put it further. Its conduction edge passes over up to as many empty levels that are spread over fewer than ten atoms.", "notes_on_the_results": {"why_null": "Most of this design's stacks have no gap, so charge can cross their interfaces and pin the line-up. The mean barriers are left null, as are those of each stack with no gap."}, "run_times": ["r²SCAN and HSE06 on the channel's crystal in our DFT code (8 atoms): 26 s on 16 vCPUs (Intel Xeon).", "melt, quench and vibrations of the glass with PET-MAD, 6 runs (125 atoms): 2,489 to 2,679 s each on 4 vCPUs (AMD EPYC).", "r²SCAN relaxation of the glass in our DFT code, 6 runs (125 atoms): 216 to 1,384 s each on 16 vCPUs (AMD EPYC, Intel Xeon).", "levels of the glass in our DFT code, once with HSE06 and twice with dielectric-dependent PBE0, 6 runs (125 atoms): 397 to 1,315 s each on 16 vCPUs (AMD EPYC, Intel Xeon).", "melt and quench of the insulator on the channel with PET-MAD, 10 runs (239 atoms): 764 to 2,021 s each on 16 vCPUs (AMD EPYC, Intel Xeon).", "r²SCAN relaxation of the stack in our DFT code, 10 runs (239 atoms): 159 to 320 s each on 16 vCPUs (AMD EPYC, Intel Xeon)."]}